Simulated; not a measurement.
{"formula": "C7H8N4", "space_group": "P2_12_12", "property": "refractive index and optical absorption", "method": {"name": "r²SCAN+rVV10 by independent particles, moved to HSE06's gap, without excitons, local fields, phonons or spin–orbit coupling", "program": "dft", "known_error": "In our tests on three crystals of molecules or rare-gas atoms the refractive index was 6 to 9% too high, partly because their relaxed cells are denser than the measured ones."}, "notes": ["Local fields, which are strong in a molecule or a molecular ion, would lower the index most along its bonds, and can halve the birefringence.", "The onsets rest on HSE06's gap, which is too narrow in such crystals, and leave out excitons, which lower a real edge and so take back much of that error, or reverse it. In our two tests, that gap lay 0.3 and 0.4 eV above the measured edge of absorption.", "Coordinates of k are in the reciprocal axes of the conventional cell.", "The remaining notes are on the crystal's structure and ground state.", "In a crystal of molecules, the gap in r²SCAN+rVV10 was typically 35 to 45% narrower than by G₀W₀ in our tests."], "structure": {"cell": {"a": 7.872, "b": 10.453, "c": 4.107}, "sites": [["C", "2a", 0, 0, 0.1257], ["C", "4c", 0.125, 0.1961, 0.8723], ["C", "4c", 0.1644, 0.6164, 0.3879], ["C", "4c", 0.2576, 0.0156, 0.7636], ["H", "4c", 0.0317, 0.2588, 0.9808], ["H", "4c", 0.0664, 0.9299, 0.2754], ["H", "4c", 0.0536, 0.6146, 0.5426], ["H", "4c", 0.2202, 0.4139, 0.2393], ["N", "4c", 0.1227, 0.0681, 0.9283], ["N", "4c", 0.2524, 0.2291, 0.682]], "relaxed_in": "r²SCAN+rVV10", "starting_structure": "a measured one from the Crystallography Open Database"}, "values": {"refractive_index_at_long_wavelengths": 1.73, "electronic_permittivity": 2.98, "refractive_index_at_589_nm": 1.76, "refractive_index_at_589_nm_by_polarisation": {"along a": 1.76, "along b": 1.86, "along c": 1.65}, "birefringence_at_long_wavelengths": 0.193, "birefringence_at_589_nm": 0.211, "abbe_number": 36, "onset_of_direct_absorption_at_1_per_μm_eV": 5.63, "onset_above_band_gap_eV": 0.11, "onset_of_direct_absorption_at_10_per_μm_eV": 5.81, "direct_absorption_at_589_nm_per_μm": 0, "efficiency_of_an_ideal_solar_cell_0.5_μm_thick_by_direct_absorption_percent": 0.0}, "ground_state": {"method": "r²SCAN+rVV10", "program": "dft", "energy_above_hull_meV_per_atom": 214, "magnetic_order": "none"}, "notes_on_the_results": {"notes": ["Every transition is moved up by 0.90 eV, which makes the least direct gap 5.63 eV, as in HSE06. The band gap in HSE06 is 5.52 eV, and without phonons nothing is absorbed between the two.", "The transition across r²SCAN+rVV10's least direct gap, at a point near k = (0.09, 0, 0), is weak: its Kane energy 2|p|²/m is 0.72 eV, as a mean over polarisations (0.94 along a, 0.99 along b and 0.22 along c). That is summed over the 2 transitions within about 0.03 eV of the lowest. The first transition at that point whose mean Kane energy is 1 eV or more lies 1.38 eV higher.", "The polarisations' onsets lie close together: their spread, from where one reaches 1 per μm to where all do, is 0.01 eV.", "Up to 13 eV, the mean ε₂, smoothed by 0.1 eV, has peaks of 3.3 at 6.3 eV, 4.8 at 7.2 eV, 2.5 at 8.1 eV and 1.9 at 10.4 eV.", "The remaining notes are on the crystal's structure and ground state.", "Its volume ends 9% smaller than in the measured structure from which it began. The calculation leaves out thermal and zero-point expansion."]}, "run_times": {"this_property": ["HSE06 single point with band energies (38 atoms, 20 k-points, bands at 8 k-points): 39 s on 16 vCPUs (AMD EPYC).", "r²SCAN+rVV10 single point with independent-particle optics (38 atoms, 60 k-points, 30-point k-mesh for the optics, 143 bands, k·p interpolation between the k-points): 23 s on 16 vCPUs (AMD EPYC).", "r²SCAN+rVV10 single point with independent-particle optics (38 atoms, 60 k-points, 1 k-point for the optics, 60 empty bands): 20 s on 16 vCPUs (AMD EPYC).", "Together these used 22 vCPU-minutes."]}}